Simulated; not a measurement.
{"formula": "C6H10S", "space_group": "C2/c", "property": "orbital make-up of the electronic states", "method": {"name": "r²SCAN+rVV10, with Löwdin's projections of the states", "program": "our DFT code", "known_error": "In our tests on 61 crystals, our DFT code and VASP agreed within 0.05 eV on a centre and 1 point on a share nine times in ten, but another choice of orbitals often changes a share by 10 to 60% of itself, and typically moves a centre by 0.1 eV, or by 0.3 for an early metal's d and 0.7 for a metal's p."}, "notes": ["Our DFT code projects the states on free atoms' orbitals, made orthogonal by Löwdin's method, and our own script averages over energy, so counts and shares are approximate.", "A shell's centre is the mean energy of the middle 80% of its filled states, over all its element's atoms, and its marks are the means around their 10% and 90% points. Its count includes its share of the bonds, so a formally empty shell has one too.", "Energies are from the valence-band top, and states are counted down to −12 eV, or −17 for C 2p and S 3p. A shell may have gaps between its marks, so its centre is a mean and needn't be a level. Weight in a distant band can pull a mark far out, and the centre too.", "The shares of the highest filled and the lowest empty state are means over any states that are degenerate with them. Those within 0.3 eV can differ, since a flatter band nearby can outweigh that state.", "The rest of the states lies in shells that aren't named, such as most elements' outer s, or in no orbital, as between the atoms.", "The remaining notes are on the crystal's structure and ground state.", "In a crystal of molecules, the gap in r²SCAN+rVV10 was typically 35 to 45% narrower than by G₀W₀ in our tests."], "values": {"filled_shells": {"C 2p": {"electrons_per_atom": 3.2, "centre_eV": -4.89, "lower_mark_eV": null, "upper_mark_eV": -1.1}, "H 1s": {"electrons_per_atom": 0.7, "centre_eV": -5.48, "lower_mark_eV": -9.1, "upper_mark_eV": -3.0}, "S 3p": {"electrons_per_atom": 4.2, "centre_eV": -2.18, "lower_mark_eV": -7.6, "upper_mark_eV": -0.1}}, "shares_within_0.3_eV_of_the_valence_band_top_percent": {"S 3p": 80, "C 2p": 13, "H 1s": 4, "the rest": 2}, "shares_within_0.3_eV_of_the_conduction_band_bottom_percent": {"C 2p": 77, "S 3p": 10, "H 1s": 3, "the rest": 9}, "shares_of_the_highest_filled_state_percent": {"S 3p": 77, "C 2p": 16, "H 1s": 5, "the rest": 2}, "shares_of_the_lowest_empty_state_percent": {"C 2p": 71, "S 3p": 15, "H 1s": 4, "the rest": 9}}, "structure": {"cell": {"a": 11.016, "b": 10.119, "c": 5.909, "beta": 102.84}, "sites": [["C", "8f", 0.0639, 0.2184, 0.0701], ["C", "8f", 0.1746, 0.2883, 0.2074], ["C", "8f", 0.1794, 0.4175, 0.2511], ["H", "8f", 0.0094, 0.2872, 0.5115], ["H", "8f", 0.0881, 0.1556, 0.9361], ["H", "8f", 0.1009, 0.4815, 0.1815], ["H", "8f", 0.2541, 0.2261, 0.2808], ["H", "8f", 0.238, 0.037, 0.6438], ["S", "4e", 0, 0.1026, 0.25]], "relaxed_in": "r²SCAN+rVV10", "starting_structure": "a measured one from the Crystallography Open Database"}, "ground_state": {"method": "r²SCAN+rVV10", "program": "our DFT code", "energy_above_hull_meV_per_atom": 170, "magnetic_order": "none"}, "notes_on_the_results": {"notes": ["Part of C 2p lies far down, among the s bands, which pull its lower mark down to −10.2 eV, so that isn't given as a value.", "The remaining notes are on the crystal's structure and ground state.", "Its volume ends 7% smaller than in the measured structure from which it began. The calculation leaves out thermal and zero-point expansion."]}, "run_times": {"this_property": ["Our DFT code, r²SCAN+rVV10 single point with density of states (34 atoms, 80 k-points, 640-point k-mesh for the density of states): 38 s on 16 vCPUs (Intel Xeon)."]}}